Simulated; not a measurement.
{"formula": "Bi2MgTiO6", "space_group": "P2_1/c", "property": "spin–orbit splittings at the band edges", "method": {"name": "r²SCAN with spin–orbit coupling", "program": "dft", "known_error": "In our tests on 11 semiconductors with no atom heavier than tellurium, r²SCAN's split-off energies were typically 5% under the measured ones (in Carrier and Wei, arXiv:cond-mat/0403409), while its gaps are usually too narrow, and its spin splittings have had only one test against measurement (Sakano et al., arXiv:1205.3005)."}, "notes": ["The bands, and so the gap, were made self-consistent with spin–orbit coupling, with no atom moved.", "The crystal has an inversion, which with time reversal keeps every level twofold, so no band's spins are split.", "Coordinates of k are in the reciprocal axes of the conventional cell.", "The remaining notes are on the crystal's structure and ground state.", "With spin–orbit coupling a gap in r²SCAN is usually too narrow, so it needn't be nearer the real one than the gap without."], "structure": {"cell": {"a": 5.44, "b": 5.672, "c": 9.497, "beta": 124.65}, "sites": [["Bi", "4e", 0.2407, 0.0471, 0.7487], ["Mg", "2a", 0, 0, 0], ["Ti", "2d", 0.5, 0, 0.5], ["O", "4e", 0.1567, 0.1891, 0.4544], ["O", "4e", 0.2662, 0.7078, 0.4509], ["O", "4e", 0.3543, 0.0293, 0.2566]], "relaxed_in": "r²SCAN", "starting_structure": "a calculated one from the Alexandria database"}, "values": {"r²SCAN_gap_without_the_coupling_eV": 2.55, "r²SCAN_gap_with_the_coupling_eV": 2.23, "valence_top_at": "near k = (0, 0.33, 0)", "conduction_bottom_at": "zone-boundary point k = (0.5, 0, 0)", "valence_spin_splitting_meV": 0, "valence_spin_splitting_coefficient_α_eV_Å": 0, "conduction_spin_splitting_meV": 0, "conduction_spin_splitting_coefficient_α_eV_Å": 0}, "ground_state": {"method": "r²SCAN", "program": "dft", "energy_above_hull_meV_per_atom": 33, "magnetic_order": "none"}, "notes_on_the_results": {"notes": ["Without the coupling, the conduction edge at the zone-boundary point k = (0.5, 0, 0) has three levels within 466 meV. With it, the second pair of levels there lies 216 meV higher than the first, and the third 741 meV higher. The closest fit to one threefold level has a split-off energy of 514 meV, with the reverse of the coupling's sign in p orbitals. That doesn't count as a value, since levels so far apart may be unrelated, and fit by chance.", "Without the coupling, the valence edge isn't a threefold level that lies clear of the other bands, so it gets no split-off energy.", "The remaining notes are on the crystal's structure and ground state.", "Another structure of this formula, one from the Materials Project in space group R3, lies 19 meV per atom below the crystal.", "Without spin–orbit coupling, a wide gap in r²SCAN of an oxide of Bi is typically within about 10% of the measured edge of absorption."]}, "run_times": {"this_property": ["r²SCAN+SOC single point with band energies (20 atoms, 36 k-points, with a search for the band edges over many further k-points): 16 s on 16 vCPUs (AMD EPYC)."]}}